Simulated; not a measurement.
{"formula": "V6CrGa", "space_group": "Amm2", "property": "relaxed structure and formation energy", "method": {"name": "r²SCAN", "program": "dft", "known_error": "On magnetic metals in our tests, it missed measured formation enthalpies by 0.08 eV per atom and volumes by 2% on average. Its competing phases and elements may have used any of our builds. Put on one zero, their energies agreed within 0.13 meV per atom in nine of ten, but about one magnetic run in fifty ended in another state."}, "notes": ["A learned potential took the relaxation's first steps, and DFT finished it. No distortion of lower symmetry was looked for, except any that an order of spins or orbitals brings, so the crystal may be unstable against one.", "The hull is built from a list of measured and predicted phases of these elements, in the same method. Most of those were relaxed by a learned potential and then loosely by DFT, which in a few left the potential's cell as it was.", "In our tests the cohesive energies of 22 transition metals missed by 0.4 eV per atom on average, and a compound carries its elements' errors in proportion.", "The states at the Fermi level are averaged over about 0.1 eV.", "A label such as V1 counts that element's sites, in the structure's order.", "The formation energy is relative to bcc V, antiferromagnetic bcc Cr and α-Ga.", "r²SCAN puts the magnetic metals Cr, Fe and Co too low in energy beside many of their compounds, so one that has been made can seem unstable, most of all where that element is among its competing phases. In our tests, the formation energies of CoSb, Co₂P, Zr₂Co, HfCo₂, FeGe, FeSi and Cr₃Si lay about 0.1 to 0.2 eV per atom above measured ones, but those of Pt's alloys with Cr or Fe (CrPt₃, FePt, FePt₃ and Fe₃Pt) lay about as far below."], "caution": "Some of these results are doubtful; see the notes after them.", "structure": {"cell": {"a": 4.146, "b": 5.97, "c": 8.508}, "sites": [["V", "2a", 0, 0, 0], ["V", "2b", 0.5, 0, 0.2548], ["V", "4d", 0, 0.2298, 0.2562], ["V", "4e", 0.5, 0.2446, 0.5051], ["Cr", "2a", 0, 0, 0.512], ["Ga", "2b", 0.5, 0, 0.7578]], "relaxed_in": "r²SCAN", "before_relaxation": {"source": "a calculated one from the Alexandria database", "space_group": "Amm2", "cell": {"a": 4.179, "b": 5.991, "c": 8.469}, "sites": [["V", "2a", 0, 0, 0], ["V", "2b", 0.5, 0, 0.2549], ["V", "4d", 0, 0.2323, 0.2557], ["V", "4e", 0.5, 0.2446, 0.5051], ["Cr", "2a", 0, 0, 0.5121], ["Ga", "2b", 0.5, 0, 0.7578]]}}, "values": {"formation_energy_eV_per_atom": -0.076, "energy_above_hull_meV_per_atom": 69, "cohesive_energy_eV_per_atom": 4.37, "band_gap_eV": 0.0, "states_at_fermi_level_per_eV_per_atom": 1.1, "unenhanced_sommerfeld_coefficient_mJ_per_K2_per_mol_of_atoms": 2.6, "density_g_per_cm3": 6.74, "volume_Å3_per_atom": 13.16, "magnetic_order": "antiferromagnetic", "kind_of_order_is_decided_in_this_method": false, "net_moment_μB_per_formula_unit": 0.0, "dimensions_of_bonding": 3, "is_polar": true, "nearest_neighbours_Å": {"V–V": 2.49, "V–Cr": 2.54, "V–Ga": 2.6}, "neighbours": {"V1": "10 V (8 at 2.57 to 2.63 and 2 at 3.00 Å), 2 Ga at 2.92 Å and 2 Cr at 2.99 Å", "V2": "10 V (8 at 2.49 to 2.62 and 2 at 3.00 Å), 2 Ga at 2.99 Å and 2 Cr at 3.01 Å", "V3": "10 V at 2.49 to 3.23 Å, 2 Cr at 2.57 and 2.63 Å and 2 Ga at 2.63 Å", "V4": "2 Cr at 2.54 Å, 10 V at 2.57 to 3.05 Å and 2 Ga at 2.60 Å", "Cr": "12 V (8 at 2.54 to 2.63 and 4 at 2.99 to 3.01 Å) and 2 Ga at 2.94 Å", "Ga": "12 V at 2.60 to 2.99 Å and 2 Cr at 2.94 Å"}, "lowest_mixture_of_other_formulas": [{"formula": "V7Ga", "space_group": "F4_132", "share_of_atoms": 0.75, "formation_energy_eV_per_atom": -0.147, "structure_is_from": "our own calculations"}, {"formula": "V3Ga", "space_group": "Fm-3m", "share_of_atoms": 0.125, "formation_energy_eV_per_atom": -0.278, "structure_is_from": "our own calculations"}, {"formula": "Cr", "share_of_atoms": 0.125}], "energy_above_that_mixture_meV_per_atom": 69}, "notes_on_the_results": {"notes": ["Another structure of this formula, one from OQMD in space group Pm-3, lies 36 meV per atom below the crystal. That structure has a formation energy of −0.113 eV per atom and 13.2 Å³ per atom, and is listed with 8 atoms in its primitive cell. On its own mesh of k-points, that structure's gap is zero in r²SCAN.", "The magnetic order is undecided, since the lowest states are too close to rank with confidence. DFT often gives a metal weak moments that the real one lacks, so this one's may not be real."]}, "run_times": {"relaxation_and_ground_state": ["The learned potential PET-OMat, first guess at the structure, which DFT may not use (8 atoms): 7 s on 4 vCPUs (Intel Xeon).", "r²SCAN single point, 3 runs (8 atoms, spin-polarised): from 2.8 min (90 k-points) to 7.3 min (420 k-points, light settings) on 4 vCPUs (Intel Xeon), summing to 14 min.", "r²SCAN single point, 2 runs (spin-polarised, light settings): 4.0 min (8 atoms, 420 k-points) and 6.1 min (16 atoms, 256 k-points) on 16 vCPUs (Intel Xeon).", "r²SCAN relaxation, 5 runs: from 16 s (8 atoms, 441 k-points, 6 steps) to 64 s (8 atoms, 441 k-points, spin-polarised, 7 steps) on 16 vCPUs (Intel Xeon), summing to 3.7 min.", "r²SCAN single point, 17 runs (8 atoms): from 15 s (512 k-points, light settings) to 2.9 min (420 k-points, spin-polarised, light settings) on 4 vCPUs (Intel Xeon), summing to 20 min.", "r²SCAN single point, 7 runs (spin-polarised): from 20 s (8 atoms, 420 k-points, light settings) to 54 s (16 atoms, 210 k-points, light settings) on 16 vCPUs (Intel Xeon), summing to 4.3 min.", "r²SCAN single point with band energies (16 atoms, 432 k-points, bands at 204 k-points, spin-polarised): 2.0 min on 16 vCPUs (Intel Xeon).", "Together these used 7.6 vCPU-hours."]}}